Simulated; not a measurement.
{"formula": "CuMnO2", "space_group": "C2/m", "property": "surface energy and band edges", "of": {"face": "(3 1 -1)", "termination": "CuMnO2, with CuMnO2 at 1.57 Å beneath it as cut"}, "method": {"name": "r²SCAN+U (U = 1.7 eV on Mn) on a slab, with HSE06 for the band edges that are marked so", "program": "dft", "known_error": "Magnets with a gap are untested, and on ten faces of other crystals ionisation energies were on average 0.8 eV too low in r²SCAN and 0.4 eV off in HSE06, and up to 1.7 and 1.1 too low. No slab in those tests had a U."}, "notes": ["The slab was started in the crystal's magnetic order, and no other was tried at the face.", "The band edges are the crystal's own, and leave out the face's states in the gap.", "The moments are sizes, for each element's outermost atoms, however deep those lie. Each is within a sphere whose radius is about 0.4 of its atom's shortest bond, so a change in that bond at the face changes the value by that alone.", "In the slab's middle, the orbitals that have a U started from the crystal's own filling. Near its faces they went on from a thinner slab's, which had started from that too. The free atoms were slightly shaken. The outer ions' other fillings weren't searched, and one may lie lower.", "The slab is bare and stoichiometric. A learned potential (PET-OMat) chose its cut and starting positions, from which r²SCAN+U relaxed it, with its middle held. A reconstruction may have been missed.", "The remaining notes are on the crystal's structure and ground state.", "In our tests on oxides, the gap in r²SCAN with a U missed measured ones by 0.5 eV on average, and was about as often too wide as too narrow.", "r²SCAN+U can choose the wrong magnetic order, or give one to a crystal that really has none."], "caution": "Some of these results are doubtful; see the notes after them.", "values": {"surface_energy_J_per_m2": 1.05, "ionisation_energy_eV": 4.74, "electron_affinity_eV": 3.99, "ionisation_energy_hse06_eV": 5.23, "electron_affinity_hse06_eV": 3.32, "gap_at_face_eV": 0.38, "empty_surface_states_below_conduction_bottom_eV": 0.37, "tensile_surface_stress_averaged_over_directions_N_per_m": -0.1, "outer_atoms_move_out_from_slab_middle_A": {"O": -0.07, "Cu": -0.23, "Mn": -0.19}, "moment_within_spheres_of_topmost_atoms_μB": {"Mn": 3.3}, "their_moment_within_spheres_in_the_crystal_μB": {"Mn": 3.39}}, "structure": {"cell": {"a": 5.617, "b": 2.895, "c": 5.87, "beta": 103.99}, "sites": [["Cu", "2a", 0, 0, 0], ["Mn", "2d", 0, 0.5, 0.5], ["O", "4i", 0.0937, 0, 0.3197]], "relaxed_in": "r²SCAN+U (U = 1.7 eV on Mn)", "starting_structure": "a calculated one from the Materials Project", "slab": {"atoms": 88, "thickness_A": 17.3, "surface_cell": {"a": 5.16, "b": 11.48, "gamma": 84.0}}}, "ground_state": {"method": "r²SCAN+U", "program": "dft", "energy_above_hull_meV_per_atom": 0, "magnetic_order": "antiferromagnetic"}, "notes_on_the_results": {"notes": ["In HSE06 the crystal and the slab may have their open shells in different states, so its band edges are less sure.", "The cut breaks 13.6 Mn–O (1.95 to 2.27 Å) bonds per nm², besides 3.4 Cu–Cu (2.89 Å) contacts, for the two new faces together.", "The remaining notes are on the crystal's structure and ground state.", "In its magnetic order, a distortion strains the crystal by up to 0.3%, which is averaged out in the structure that is given."]}, "run_times": {"this_property": ["The learned potential PET-OMat, first guess at the structure, which DFT may not use (8 atoms): 7 s on 4 vCPUs (Intel Xeon).", "The learned potential PET-OMat, screening and relaxations of candidate slabs, 3 runs (at most 96 atoms): from 50 s (1 face) to 4.0 min (15 faces) on 16 vCPUs (AMD EPYC), summing to 6.0 min.", "r²SCAN+U relaxation in a fixed cell, 9 runs (spin-polarised): from 24 s (8 atoms, 325 k-points, 5 steps) to 4.8 min (88 atoms, 10 k-points, cell with vacuum, 6 steps) on 16 vCPUs (AMD EPYC), summing to 16 min.", "r²SCAN+U single point, 11 runs (spin-polarised): from 13 s (8 atoms, 325 k-points) to 3.9 min (88 atoms, 18 k-points, cell with vacuum) on 16 vCPUs (AMD EPYC), summing to 13 min.", "r²SCAN+U single point with band energies, 3 runs (spin-polarised): from 11 s (8 atoms, 225 k-points, bands at 1 k-point) to 6.4 min (88 atoms, 18 k-points, bands at 22 k-points, cell with vacuum) on 16 vCPUs (AMD EPYC), summing to 9.1 min.", "r²SCAN+U single point with band energies (8 atoms, 72 k-points, bands at 1 k-point, spin-polarised): 10 s on 4 vCPUs (AMD EPYC).", "HSE06 single point with band energies (8 atoms, 72 k-points, bands at 5 k-points, spin-polarised): 21 s on 16 vCPUs (AMD EPYC).", "HSE06 single point (32 atoms, 9 k-points, spin-polarised, cell with vacuum): 35 min on 16 vCPUs (AMD EPYC).", "HSE06 single point (56 atoms, 8 k-points, spin-polarised, cell with vacuum): 77 min on 32 vCPUs (AMD EPYC).", "Together these used 62 vCPU-hours.", "These runs were for 3 cuts of its faces together."]}}